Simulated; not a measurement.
{"formula": "CrTa2O5N", "space_group": "Pmn2_1", "property": "infrared spectrum", "method": {"name": "r²SCAN+U (U = 1 eV on Cr), from the harmonic vibrations at Γ and the Born charges, with those charges from Berry phases, and with the electronic permittivity in HSE06", "program": "dft", "known_error": "In our tests of r²SCAN on 200 measured infrared and Raman lines of 41 crystals, half of the frequencies were within 1.6% and nine in ten within 7%, soft ones worst, but no intensity was compared with a measurement; none of those tests was on a magnet."}, "notes": ["In our tests HSE06's electronic permittivity was 5% below the measured one in MnO, and 7 to 25% below PBEsol+U's in four oxides.", "By symmetry, the optical modes are 12A2, seen in Raman spectra alone; and 14A1 + 11B1 + 14B2, seen in both Raman and infrared spectra.", "Only a few kinds of bond are examined in naming a mode's motion, so it may also stretch others.", "The magnetic order has less symmetry than the atoms, and the modes are averaged over its domains, so any splitting that it causes is left out.", "The lines are at their harmonic, transverse frequencies. Stability away from Γ wasn't calculated. Intensities are areas, averaged over directions and for a mole of the formula as it's written. A relative one has the largest as 100, and is null where symmetry forbids the line. Brackets give the direction of the field that is absorbed. Only the main shares of the kinetic energy are given.", "The values leave out spin–orbit coupling.", "The remaining notes are on the crystal's structure and ground state.", "In our tests on oxides, the gap in r²SCAN with a U missed measured ones by 0.5 eV on average, and was about as often too wide as too narrow.", "r²SCAN+U can choose the wrong magnetic order, or give one to a crystal that really has none."], "structure": {"cell": {"a": 9.17, "b": 4.692, "c": 4.696}, "sites": [["Cr", "2a", 0, 0.2483, 0], ["Ta", "4b", 0.1621, 0.7438, 0.4799], ["O", "2a", 0, 0.943, 0.694], ["O", "4b", 0.1678, 0.0529, 0.1956], ["O", "4b", 0.1686, 0.4458, 0.8037], ["N", "2a", 0, 0.5497, 0.3017]], "relaxed_in": "r²SCAN+U (U = 1 eV on Cr)", "starting_structure": "a calculated one from the Alexandria database"}, "values": {"infrared_active_lines": 39, "strongest_line_cm-1": 227, "its_intensity_km_per_mol": 3736, "total_intensity_km_per_mol": 15220, "highest_polar_longitudinal_frequency_cm-1": 872, "lines": [{"frequency_cm-1": 55, "symmetry": "B1 (∥ a)", "relative_intensity": 0, "raman_active": true, "kinetic_energy": "Ta 99%"}, {"frequency_cm-1": 63, "symmetry": "A2", "relative_intensity": null, "raman_active": true, "kinetic_energy": "Ta 98%"}, {"frequency_cm-1": 129, "symmetry": "A2", "relative_intensity": null, "raman_active": true, "kinetic_energy": "Ta 90%"}, {"frequency_cm-1": 136, "symmetry": "A1 (∥ c)", "relative_intensity": 0, "raman_active": true, "kinetic_energy": "Ta 59%, Cr 18%, O 17%"}, {"frequency_cm-1": 140, "symmetry": "B2 (∥ b)", "relative_intensity": 0, "raman_active": true, "kinetic_energy": "Ta 68%, Cr 24%"}, {"frequency_cm-1": 153, "symmetry": "A1 (∥ c)", "relative_intensity": 0, "raman_active": true, "kinetic_energy": "O 75%"}, {"frequency_cm-1": 177, "symmetry": "A2", "relative_intensity": null, "raman_active": true, "kinetic_energy": "Ta 95%"}, {"frequency_cm-1": 181, "symmetry": "B1 (∥ a)", "relative_intensity": 0, "raman_active": true, "kinetic_energy": "Ta 96%"}, {"frequency_cm-1": 221, "symmetry": "B2 (∥ b)", "relative_intensity": 2, "raman_active": true, "kinetic_energy": "O 65%, N 34%"}, {"frequency_cm-1": 227, "symmetry": "B1 (∥ a)", "relative_intensity": 100, "raman_active": true, "kinetic_energy": "O 62%, Ta 24%", "motion": "stretches Ta–O"}, {"frequency_cm-1": 227, "symmetry": "B2 (∥ b)", "relative_intensity": 19, "raman_active": true, "kinetic_energy": "O 43%, Ta 36%, Cr 19%"}, {"frequency_cm-1": 230, "symmetry": "A1 (∥ c)", "relative_intensity": 19, "raman_active": true, "kinetic_energy": "O 38%, Ta 33%, Cr 26%"}, {"frequency_cm-1": 239, "symmetry": "B2 (∥ b)", "relative_intensity": 5, "raman_active": true, "kinetic_energy": "Ta 79%, O 16%"}, {"frequency_cm-1": 252, "symmetry": "A2", "relative_intensity": null, "raman_active": true, "kinetic_energy": "O 99%"}, {"frequency_cm-1": 256, "symmetry": "A1 (∥ c)", "relative_intensity": 4, "raman_active": true, "kinetic_energy": "Ta 91%"}, {"frequency_cm-1": 280, "symmetry": "B1 (∥ a)", "relative_intensity": 5, "raman_active": true, "kinetic_energy": "O 97%"}, {"frequency_cm-1": 285, "symmetry": "A2", "relative_intensity": null, "raman_active": true, "kinetic_energy": "O 97%"}, {"frequency_cm-1": 295, "symmetry": "B2 (∥ b)", "relative_intensity": 3, "raman_active": true, "kinetic_energy": "Cr 52%, Ta 24%, O 20%"}, {"frequency_cm-1": 296, "symmetry": "A1 (∥ c)", "relative_intensity": 2, "raman_active": true, "kinetic_energy": "Cr 54%, Ta 26%, O 18%"}, {"frequency_cm-1": 301, "symmetry": "A2", "relative_intensity": null, "raman_active": true, "kinetic_energy": "Cr 71%, O 23%"}, {"frequency_cm-1": 320, "symmetry": "B2 (∥ b)", "relative_intensity": 22, "raman_active": true, "kinetic_energy": "Cr 50%, O 37%"}, {"frequency_cm-1": 322, "symmetry": "A1 (∥ c)", "relative_intensity": 21, "raman_active": true, "kinetic_energy": "O 48%, Cr 42%"}, {"frequency_cm-1": 344, "symmetry": "A1 (∥ c)", "relative_intensity": 5, "raman_active": true, "kinetic_energy": "O 65%, Cr 31%"}, {"frequency_cm-1": 345, "symmetry": "B2 (∥ b)", "relative_intensity": 3, "raman_active": true, "kinetic_energy": "O 59%, Cr 29%"}, {"frequency_cm-1": 352, "symmetry": "B1 (∥ a)", "relative_intensity": 41, "raman_active": true, "kinetic_energy": "Cr 82%"}, {"frequency_cm-1": 380, "symmetry": "B1 (∥ a)", "relative_intensity": 0, "raman_active": true, "kinetic_energy": "O 100%"}, {"frequency_cm-1": 388, "symmetry": "A1 (∥ c)", "relative_intensity": 2, "raman_active": true, "kinetic_energy": "N 57%, O 41%"}, {"frequency_cm-1": 417, "symmetry": "A2", "relative_intensity": null, "raman_active": true, "kinetic_energy": "O 94%", "motion": "stretches Ta–O"}, {"frequency_cm-1": 422, "symmetry": "B1 (∥ a)", "relative_intensity": 0, "raman_active": true, "kinetic_energy": "O 89%", "motion": "stretches Ta–O"}, {"frequency_cm-1": 436, "symmetry": "A2", "relative_intensity": null, "raman_active": true, "kinetic_energy": "O 71%, N 15%", "motion": "stretches Ta–O"}, {"frequency_cm-1": 437, "symmetry": "A1 (∥ c)", "relative_intensity": 0, "raman_active": true, "kinetic_energy": "O 91%"}, {"frequency_cm-1": 437, "symmetry": "B2 (∥ b)", "relative_intensity": 2, "raman_active": true, "kinetic_energy": "O 73%, N 22%"}, {"frequency_cm-1": 443, "symmetry": "B2 (∥ b)", "relative_intensity": 0, "raman_active": true, "kinetic_energy": "O 90%"}, {"frequency_cm-1": 474, "symmetry": "A2", "relative_intensity": null, "raman_active": true, "kinetic_energy": "O 97%"}, {"frequency_cm-1": 477, "symmetry": "B1 (∥ a)", "relative_intensity": 0, "raman_active": true, "kinetic_energy": "O 98%"}, {"frequency_cm-1": 494, "symmetry": "A1 (∥ c)", "relative_intensity": 25, "raman_active": true, "kinetic_energy": "O 89%", "motion": "stretches Ta–O"}, {"frequency_cm-1": 510, "symmetry": "B2 (∥ b)", "relative_intensity": 47, "raman_active": true, "kinetic_energy": "O 83%", "motion": "stretches Ta–O"}, {"frequency_cm-1": 533, "symmetry": "A1 (∥ c)", "relative_intensity": 32, "raman_active": true, "kinetic_energy": "O 88%", "motion": "stretches Ta–O"}, {"frequency_cm-1": 549, "symmetry": "B1 (∥ a)", "relative_intensity": 2, "raman_active": true, "kinetic_energy": "O 99%", "motion": "stretches Ta–O"}, {"frequency_cm-1": 557, "symmetry": "A2", "relative_intensity": null, "raman_active": true, "kinetic_energy": "O 92%", "motion": "stretches Ta–O"}, {"frequency_cm-1": 566, "symmetry": "B2 (∥ b)", "relative_intensity": 6, "raman_active": true, "kinetic_energy": "O 78%, N 19%", "motion": "stretches Ta–O"}, {"frequency_cm-1": 591, "symmetry": "B1 (∥ a)", "relative_intensity": 22, "raman_active": true, "kinetic_energy": "O 50%, N 49%", "motion": "stretches Ta–N and Ta–O"}, {"frequency_cm-1": 598, "symmetry": "A1 (∥ c)", "relative_intensity": 0, "raman_active": true, "kinetic_energy": "O 85%", "motion": "stretches Ta–O"}, {"frequency_cm-1": 606, "symmetry": "B2 (∥ b)", "relative_intensity": 10, "raman_active": true, "kinetic_energy": "O 94%", "motion": "stretches Ta–O"}, {"frequency_cm-1": 628, "symmetry": "A2", "relative_intensity": null, "raman_active": true, "kinetic_energy": "O 99%", "motion": "stretches Ta–O"}, {"frequency_cm-1": 657, "symmetry": "A1 (∥ c)", "relative_intensity": 0, "raman_active": true, "kinetic_energy": "O 99%", "motion": "stretches Ta–O"}, {"frequency_cm-1": 767, "symmetry": "B2 (∥ b)", "relative_intensity": 2, "raman_active": true, "kinetic_energy": "O 60%, N 34%", "motion": "stretches Ta–O"}, {"frequency_cm-1": 789, "symmetry": "A2", "relative_intensity": null, "raman_active": true, "kinetic_energy": "N 72%, O 21%", "motion": "stretches Ta–N"}, {"frequency_cm-1": 818, "symmetry": "A1 (∥ c)", "relative_intensity": 3, "raman_active": true, "kinetic_energy": "N 75%, O 25%", "motion": "stretches Ta–N"}, {"frequency_cm-1": 832, "symmetry": "B1 (∥ a)", "relative_intensity": 0, "raman_active": true, "kinetic_energy": "O 71%, N 29%", "motion": "stretches Ta–O"}, {"frequency_cm-1": 869, "symmetry": "B2 (∥ b)", "relative_intensity": 0, "raman_active": true, "kinetic_energy": "O 59%, N 40%", "motion": "stretches Ta–O"}]}, "ground_state": {"method": "r²SCAN+U", "program": "dft", "energy_above_hull_meV_per_atom": 41, "magnetic_order": "antiferromagnetic"}, "notes_on_the_results": {"notes": ["The Born charges, as means over directions and each element's atoms, are 3.71 for Cr, 7.19 for Ta, −2.93 for O and −3.44 for N. A line's dipole needn't follow from the mean Born charges, since their principal values run from 2.88 to 4.34 for Cr, from 5.49 to 8.82 for Ta, from −4.91 to −1.18 for O and from −5.17 to −1.26 for N."]}, "run_times": {"this_property": ["r²SCAN+U finite-difference Γ-point phonons with their ground state (36 atoms, 32 k-points, spin-polarised): 53 min on 16 vCPUs (Intel Xeon).", "r²SCAN+U single point with Berry-phase polarisation, 61 runs (36 atoms, 72 k-points, spin-polarised): 28 s to 3.0 min each on 16 vCPUs, summing to 1.7 h.", "HSE06 single point (36 atoms, 12 k-points, spin-polarised): 2.1 min on 16 vCPUs (Intel Xeon).", "HSE06 DFPT permittivity and Born charges with their ground state (36 atoms, 12 k-points, further k-points of its own for the field's response, spin-polarised): 15 min on 32 vCPUs (Intel Xeon).", "Together these used 50 vCPU-hours."]}}